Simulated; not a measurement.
{"material": "V(110) on YF₃(010) (β-YF₃ structure)", "family": "metal films on oxides and halides", "design": {"metal": "V(110)", "substrate": "YF3(010)"}, "interface": "V(110) on YF₃(010) (β-YF₃ structure)", "metal_structure": "bcc", "model": "A clean film on a clean face, at 0 K. It is strained to a common cell with at least six of its atoms to a layer, and never to a smaller one or a multiple of that, even where the two lattices match, so it usually meets the face at many different sites. The work of adhesion is the work to part them, or twice the metal's surface energy if that is less. The contact angle follows from it by the Young–Dupré equation.", "method": "r²SCAN+rVV10 with PAW at 450 eV, in the DFT code. The learned potential PET-MAD searched for the face's reconstruction and the film's placing, and DFT relaxed the lowest that it found, with the ceramic's lower half held and the film's outer layers rigid. There is no dipole correction. Each material's crystal and surface energy, and an insulator's band edges, were calculated once beforehand, and aren't among this design's timed runs.", "check_against_measurements": {"summary": "The work of adhesion was compared with published wetting, mostly read at second hand (Harding 1970, Ogino 1973, Li 1992, Gladkikh 2015, and others). Nearly all is of liquid drops, whose works were divided by 0.78, the median ratio of the liquids' measured tensions to the calculated surface energies. On 46 pairs, changes were 0.73 J/m² off, against 0.84 for predicting none, but changes of substrate alone were no better than predicting none, and Fe, Co and Ni on silica came out about 1 J/m² too low. So the least change is supported only for a change of metal. A single contact angle, fitted to all pairs, does better, at 0.60. Pairs that reacted in the laboratory were left out, though some are allowed here, such as Ti on MgO. The angle was not scored, and the height and the barrier are unchecked. Three pairs that were found later, on Y₂O₃ and BaTiO₃, were missed by 0.4 to 0.6 J/m², and leave those figures nearly as they are. Only 16 of the listed crystals were compared, so the rest are unchecked, as are films of Sb, Bi and compounds.", "properties": {"work of adhesion": {"bar": "missed, with an error in a change of 0.73 J/m² where at most 0.45 was allowed, and 73% of signs right where 80% were needed", "least_change_taken_as_resolved": "0.8 J/m²"}}, "failed": {"a work of adhesion's change between two substrates": "an error in a change of 0.68 J/m², against a bar of 0.45 and 0.60 for predicting no change"}}, "work_of_adhesion_J_per_m2": 0.7, "work_to_part_J_per_m2": 0.7, "work_to_part_before_sides_relax_J_per_m2": 1.11, "work_to_part_by_PET_MAD_J_per_m2": 0.65, "given_back_as_sides_relax_J_per_m2": {"film": 0.27, "ceramic": 0.14}, "contact_angle_degrees": 140, "metal_surface_energy_J_per_m2": 2.92, "ceramic_surface_energy_mean_of_both_faces_J_per_m2": 0.81, "first_layer_above_highest_ceramic_atom_angstrom": 2.14, "first_layer_to_nearest_ceramic_atom": {"V–F": {"least_angstrom": 2.06, "mean_angstrom": 2.73, "film_atoms": 9, "film_atoms_near_the_least": 4, "near_means_within_angstrom": 0.35}, "V–Y": {"least_angstrom": 3.52, "mean_angstrom": 3.75, "film_atoms": 9, "film_atoms_near_the_least": 7, "near_means_within_angstrom": 0.35}}, "in_the_top_angstrom_of_a_cell_of_the_bare_face": "2 F", "area_angstrom2": 55.3, "film_principal_strains": [0.0082, -0.0262], "angle_as_laid_between_film_shortest_in_plane_bond_and_face_shortest_repeat_degrees": 16.3, "k_mesh": [4, 4, 1], "electron_barrier_with_HSE06_edges_eV": 3.29, "ceramic_HSE06_gap_on_its_mesh_eV": 10.32, "barrier_range_over_the_middle_atoms_eV": 0.17, "barrier_definition": "The bulk's HSE06 conduction edge, lined up on the electrostatic potential at the slab's middle atoms, less the slab's r²SCAN+rVV10 Fermi level. The range is the span of those atoms' line-ups. That span is between single sites of a thin, relaxed slab, and isn't the mean's error. In 173 test designs the innermost atoms alone moved the mean by at most about 0.25 eV.", "bulk_HSE06_and_r2SCAN_edges_seconds_on_16_CPUs": 31, "crystals": ["YF₃ is indexed in Pnma, with a = 6.364 Å, b = 6.838 Å, c = 4.347 Å, as DFT relaxed it. It started from the Crystallography Open Database's entry 4124705, which PET-MAD relaxed first."], "structure_relaxed_by_PET_MAD": {"cell_angstrom": [[4.347, 6.364, 0.0], [-4.347, 6.364, 0.0], [0.0, 0.0, 32.403]], "elements": ["F", "F", "F", "F", "Y", "Y", "Y", "Y", "F", "F", "F", "F", "F", "F", "F", "F", "F", "F", "F", "F", "Y", "Y", "Y", "Y", "F", "F", "F", "F", "F", "F", "F", "F", "F", "F", "F", "F", "Y", "Y", "Y", "Y", "F", "F", "F", "F", "F", "F", "F", "F", "F", "F", "F", "F", "Y", "Y", "Y", "Y", "F", "F", "F", "F", "F", "F", "F", "F", "V", "V", "V", "V", "V", "V", "V", "V", "V", "V", "V", "V", "V", "V", "V", "V", "V", "V", "V", "V", "V", "V", "V", "V", "V", "V", "V", "V", "V", "V", "V", "V", "V", "V", "V", "V"], "positions_angstrom": [[-0.607, 7.376, 5.5], [-0.607, 1.011, 5.5], [2.777, 4.194, 5.5], [-1.57, 4.194, 5.5], [-0.35, 11.927, 6.757], [-0.35, 5.563, 6.757], [-1.827, 8.745, 6.757], [2.52, 8.745, 6.757], [0.452, 3.318, 6.714], [0.452, 9.683, 6.714], [-2.629, 6.5, 6.714], [1.718, 6.5, 6.714], [2.73, 4.236, 8.074], [-1.617, 4.236, 8.074], [-0.559, 7.418, 8.074], [-0.559, 1.054, 8.074], [-2.703, 8.503, 8.891], [1.644, 8.503, 8.891], [0.527, 5.321, 8.892], [0.527, 11.685, 8.892], [0.281, 0.831, 10.19], [0.281, 7.196, 10.19], [1.89, 4.013, 10.19], [-2.456, 4.013, 10.19], [-0.378, 9.407, 10.198], [-0.378, 3.042, 10.198], [2.55, 6.225, 10.198], [-1.797, 6.225, 10.198], [0.514, 5.308, 11.468], [0.514, 11.672, 11.468], [-2.687, 8.49, 11.468], [1.66, 8.49, 11.468], [-0.496, 7.406, 12.406], [-0.502, 1.044, 12.391], [2.68, 4.216, 12.392], [-1.671, 4.222, 12.395], [-0.261, 11.863, 13.607], [-0.252, 5.496, 13.625], [-1.92, 8.674, 13.619], [2.419, 8.675, 13.612], [0.368, 3.29, 13.669], [0.369, 9.652, 13.687], [-2.54, 6.468, 13.671], [1.801, 6.464, 13.66], [2.691, 4.202, 14.961], [-1.654, 4.195, 14.953], [-0.521, 7.375, 14.997], [-0.558, 1.012, 14.954], [-2.738, 8.452, 15.804], [1.66, 8.448, 15.86], [0.536, 5.276, 15.858], [0.507, 11.679, 15.819], [0.191, 0.828, 17.077], [0.269, 7.157, 17.118], [1.924, 3.938, 17.066], [-2.452, 4.026, 17.036], [-0.382, 9.389, 17.101], [-0.391, 3.01, 17.182], [2.471, 6.244, 17.237], [-1.724, 6.138, 17.161], [0.546, 5.074, 18.407], [0.428, 11.7, 18.31], [-2.554, 8.288, 18.271], [1.578, 8.661, 18.398], [1.324, 9.124, 20.346], [-0.222, 7.2, 20.753], [2.341, 6.425, 20.58], [-1.704, 4.988, 20.701], [0.754, 4.508, 20.338], [-1.138, 10.019, 20.692], [-0.548, 2.253, 20.634], [-2.569, 7.929, 20.257], [0.366, 12.135, 20.29], [0.813, 10.682, 22.583], [-0.65, 8.582, 22.628], [1.799, 7.877, 22.598], [-2.114, 6.468, 22.602], [0.336, 5.739, 22.618], [2.757, 5.074, 22.587], [-1.122, 3.632, 22.624], [1.288, 2.949, 22.57], [-0.132, 0.808, 22.572], [1.295, 9.289, 24.799], [-0.154, 7.168, 24.799], [2.261, 6.461, 24.799], [-1.603, 5.046, 24.799], [0.812, 4.339, 24.799], [-1.12, 9.996, 24.799], [-0.637, 2.218, 24.799], [-2.569, 7.875, 24.799], [0.329, 12.118, 24.799], [0.812, 10.704, 26.903], [-0.637, 8.582, 26.903], [1.778, 7.875, 26.903], [-2.086, 6.461, 26.903], [0.329, 5.753, 26.903], [2.744, 5.046, 26.903], [-1.12, 3.632, 26.903], [1.295, 2.925, 26.903], [-0.154, 0.803, 26.903]]}, "structure_relaxed_by_DFT": {"cell_angstrom": [[4.347, 6.364, 0.0], [-4.347, 6.364, 0.0], [0.0, 0.0, 32.403]], "elements": ["F", "F", "F", "F", "Y", "Y", "Y", "Y", "F", "F", "F", "F", "F", "F", "F", "F", "F", "F", "F", "F", "Y", "Y", "Y", "Y", "F", "F", "F", "F", "F", "F", "F", "F", "F", "F", "F", "F", "Y", "Y", "Y", "Y", "F", "F", "F", "F", "F", "F", "F", "F", "F", "F", "F", "F", "Y", "Y", "Y", "Y", "F", "F", "F", "F", "F", "F", "F", "F", "V", "V", "V", "V", "V", "V", "V", "V", "V", "V", "V", "V", "V", "V", "V", "V", "V", "V", "V", "V", "V", "V", "V", "V", "V", "V", "V", "V", "V", "V", "V", "V", "V", "V", "V", "V"], "positions_angstrom": [[-0.607, 7.376, 5.5], [-0.607, 1.011, 5.5], [2.777, 4.194, 5.5], [-1.57, 4.194, 5.5], [-0.35, 11.927, 6.757], [-0.35, 5.563, 6.757], [-1.827, 8.745, 6.757], [2.52, 8.745, 6.757], [0.452, 3.318, 6.714], [0.452, 9.683, 6.714], [-2.629, 6.5, 6.714], [1.718, 6.5, 6.714], [2.73, 4.236, 8.074], [-1.617, 4.236, 8.074], [-0.559, 7.418, 8.074], [-0.559, 1.054, 8.074], [-2.703, 8.503, 8.891], [1.644, 8.503, 8.891], [0.527, 5.321, 8.892], [0.527, 11.685, 8.892], [0.281, 0.831, 10.19], [0.281, 7.196, 10.19], [1.89, 4.013, 10.19], [-2.456, 4.013, 10.19], [-0.378, 9.407, 10.198], [-0.378, 3.042, 10.198], [2.55, 6.225, 10.198], [-1.797, 6.225, 10.198], [0.514, 5.308, 11.468], [0.514, 11.672, 11.468], [-2.687, 8.49, 11.468], [1.66, 8.49, 11.468], [-0.506, 7.412, 12.353], [-0.517, 1.052, 12.337], [2.683, 4.226, 12.34], [-1.668, 4.233, 12.346], [-0.284, 11.883, 13.595], [-0.272, 5.518, 13.63], [-1.9, 8.696, 13.615], [2.427, 8.699, 13.609], [0.372, 3.309, 13.614], [0.369, 9.671, 13.625], [-2.554, 6.49, 13.616], [1.79, 6.485, 13.608], [2.689, 4.221, 14.905], [-1.66, 4.208, 14.9], [-0.522, 7.398, 14.934], [-0.559, 1.034, 14.883], [-2.742, 8.466, 15.727], [1.654, 8.455, 15.8], [0.534, 5.281, 15.788], [0.503, 11.679, 15.74], [0.184, 0.832, 17.008], [0.27, 7.144, 17.12], [1.91, 3.933, 17.049], [-2.465, 4.023, 17.018], [-0.392, 9.388, 17.02], [-0.401, 3.009, 17.076], [2.473, 6.238, 17.12], [-1.722, 6.132, 17.024], [0.524, 5.093, 18.333], [0.447, 11.739, 18.23], [-2.581, 8.262, 18.189], [1.589, 8.638, 18.345], [1.345, 9.162, 20.331], [-0.232, 7.218, 20.762], [2.34, 6.462, 20.609], [-1.732, 5.064, 20.64], [0.782, 4.54, 20.324], [-1.122, 10.019, 20.646], [-0.521, 2.277, 20.597], [-2.575, 7.961, 20.225], [0.381, 12.091, 20.264], [0.824, 10.698, 22.545], [-0.637, 8.614, 22.616], [1.832, 7.893, 22.576], [-2.117, 6.486, 22.589], [0.331, 5.764, 22.601], [2.77, 5.085, 22.576], [-1.115, 3.658, 22.606], [1.287, 2.979, 22.526], [-0.122, 0.841, 22.564], [1.307, 9.31, 24.697], [-0.142, 7.189, 24.697], [2.273, 6.482, 24.697], [-1.59, 5.067, 24.697], [0.824, 4.36, 24.697], [-1.108, 10.018, 24.697], [-0.625, 2.239, 24.697], [-2.556, 7.896, 24.697], [0.341, 12.139, 24.697], [0.824, 10.725, 26.801], [-0.625, 8.603, 26.801], [1.79, 7.896, 26.801], [-2.074, 6.482, 26.801], [0.341, 5.774, 26.801], [2.756, 5.067, 26.801], [-1.108, 3.653, 26.801], [1.307, 2.946, 26.801], [-0.142, 0.824, 26.801]]}, "run_times": ["search of a film's placings with PET-MAD (100 atoms): 70 s on 16 vCPUs (AMD EPYC).", "r²SCAN+rVV10 relaxation of a slab, 5 runs (36 to 100 atoms): 98 to 417 s each on 16 vCPUs (AMD EPYC, Intel Xeon).", "r²SCAN+rVV10 levels of a slab (100 atoms): 140 s on 16 vCPUs (AMD EPYC)."]}